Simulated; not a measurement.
{"formula": "CaCu2In4", "space_group": "Pnma", "property": "plasma frequency and Fermi velocity", "method": {"name": "r²SCAN", "program": "The DFT code and BoltzTraP2 26.3.1", "known_error": "In our tests on 28 metals, its plasma frequencies missed the measured ones by 13% in the median and were mostly too high, most of all in the magnets Fe and FeSn, at 1.7 and 2.6 times the measured."}, "notes": ["BoltzTraP2 interpolated the bands from 1180 irreducible k-points. The sums over the Fermi surface are at 300 K, without spin–orbit coupling. The plasma frequency is Drude's, unscreened. All electrons are taken to have one mean free path λ, which isn't calculated. Correlations that make electrons heavier are left out."], "values": {"plasma_frequency_eV": 4.2, "rms_fermi_velocity_1e5_m_per_s": 6.67, "resistivity_times_mean_free_path_1e-16_ohm_m2": 20.5, "lowest_plasma_frequency_eV": 2.46, "highest_plasma_frequency_eV": 5.72, "resistivity_times_mean_free_path_along_best_axis_1e-16_ohm_m2": 11.6, "resistivity_times_mean_free_path_along_worst_axis_1e-16_ohm_m2": 48.9}, "structure": {"cell": {"a": 17.86, "b": 4.436, "c": 7.425}, "sites": [["Ca", "4c", 0.1445, 0.25, 0.049], ["Cu", "4c", 0.2179, 0.25, 0.5522], ["Cu", "4c", 0.4595, 0.25, 0.7506], ["In", "4c", 0.0649, 0.25, 0.4858], ["In", "4c", 0.309, 0.25, 0.2529], ["In", "4c", 0.3142, 0.25, 0.8506], ["In", "4c", 0.4677, 0.25, 0.3699]], "relaxed_in": "r²SCAN", "starting_structure": "a calculated one from the Alexandria database"}, "ground_state": {"method": "r²SCAN", "program": "dft", "energy_above_hull_meV_per_atom": 31, "magnetic_order": "none"}, "notes_on_the_results": {"notes": ["The plasma frequency is 5.72 eV along b, 3.78 along c and 2.46 along a, with a root mean square of 4.20. On their own k-mesh, these sums have 0.32 states per eV and atom at the Fermi level.", "The resistivity times λ is 11.6 × 10⁻¹⁶ Ω m² along b, 25.4 along c and 48.9 along a, with a harmonic mean of 20.5."]}, "run_times": {"this_property": ["r²SCAN single point with band energies, 10 runs (28 atoms, 84 k-points): from 44 s (bands at 78 k-points) to 3.5 min (bands at 590 k-points) on 16 vCPUs, summing to 21 min.", "BoltzTraP2, band interpolation and Boltzmann transport, 5 runs (28 atoms, 12 bands): from 3 s (36 irreducible k-points) to 11 s (1,180 irreducible k-points) on 4 vCPUs (Intel Xeon), summing to 29 s.", "Together these used 5.7 vCPU-hours."]}}